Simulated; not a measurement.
{"formula": "CaTa4S8", "space_group": "P6_3/mmc", "property": "electric field gradients and quadrupole couplings", "method": {"name": "r²SCAN", "program": "dft", "known_error": "In our tests on 74 crystals, 83 quadrupole couplings of various elements lay typically 10% from the measured ones, and within 25% four times in five, though small ones can be far off."}, "notes": ["The gradients are for atoms at rest. Vzz is the tensor's principal value of largest size. A coupling is the size of eQVzz/h, for the isotope's tabulated quadrupole moment Q (Stone, IAEA, INDC(NDS)-0833, 2021). A site's number counts its element's sites in the structure's order.", "Spin–orbit coupling is left out, which can move the gradients at and beside Ta. In our tests it moved some heavy elements' by next to nothing, and Bi's in Bi₂Se₃ by over half."], "caution": "Some of these results are doubtful; see the notes after them.", "values": {"sites": {"Ca": {"Vzz_1e21_V_per_m2": -2.85, "asymmetry": 0.0, "isotope": "43Ca", "quadrupole_coupling_size_MHz": 2.81, "highest_NQR_line_MHz": 0.603}, "Ta1": {"Vzz_1e21_V_per_m2": -10.7, "asymmetry": 0.0, "isotope": "181Ta", "quadrupole_coupling_size_MHz": 817, "highest_NQR_line_MHz": 175}, "Ta2": {"Vzz_1e21_V_per_m2": -9.81, "asymmetry": 0.62, "isotope": "181Ta", "quadrupole_coupling_size_MHz": 752, "highest_NQR_line_MHz": 154}, "S1": {"Vzz_1e21_V_per_m2": -1.56, "asymmetry": 0.0, "Vzz_axis": "along c", "isotope": "33S", "quadrupole_coupling_size_MHz": 2.62, "highest_NQR_line_MHz": 1.31}, "S2": {"Vzz_1e21_V_per_m2": -2.78, "asymmetry": 0.2, "Vzz_axis": "at 45° to its shortest bond (to Ta)", "isotope": "33S", "quadrupole_coupling_size_MHz": 4.66, "highest_NQR_line_MHz": 2.35}}}, "structure": {"cell": {"a": 6.694, "c": 14.22}, "sites": [["Ca", "2a", 0, 0, 0], ["Ta", "2b", 0, 0, 0.25], ["Ta", "6h", 0.4928, 0.9856, 0.25], ["S", "4f", "1/3", "2/3", 0.1375], ["S", "12k", 0.1685, 0.337, 0.6421]], "relaxed_in": "r²SCAN", "starting_structure": "a guess, made by putting other elements into another crystal's structure, and relaxing or resizing it with learned potentials"}, "ground_state": {"method": "r²SCAN", "program": "dft", "energy_above_hull_meV_per_atom": 0, "magnetic_order": "none"}, "notes_on_the_results": {"notes": ["At S1, a coarser mesh of k-points changes the gradient by 5%.", "By Löwdin's projections, S1's p orbital along the axis of Vzz holds 1.54 electrons, and the two across it 1.47 each on average; S2's p orbital along the axis of Vzz holds 1.59 electrons, and the two across it 1.49 each on average. These counts move charge from anions to cations, so they compare only between sites with like neighbours, and to about 0.03 electron. In our tests an imbalance of under 0.2 electron followed the gradient poorly.", "At Ca, Ta1 and Ta2, a coarser mesh of k-points may change the gradient by up to a quarter, or by 0.04 × 10²¹ V/m² where it is small."]}, "run_times": {"this_property": ["r²SCAN single point with electric field gradients (26 atoms, 256 k-points): 13 s on 16 vCPUs (AMD EPYC).", "r²SCAN single point with electric field gradients (26 atoms, 108 k-points): 18 s on 4 vCPUs (AMD EPYC).", "r²SCAN single point (26 atoms, 256 k-points): 21 s on 16 vCPUs (AMD EPYC).", "Together these used 10 vCPU-minutes."]}}